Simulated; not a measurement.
{"formula": "Ba2CaBiO6", "space_group": "Fm-3m", "property": "band gap", "method": {"name": "HSE06, without phonons or spin–orbit coupling", "program": "dft", "known_error": "In our tests HSE06 and r²SCAN disagreed on which magnets are half-metals, as on Co₂MnSi and Co₂FeSi, and we have no test of one spin's gap against measurement."}, "notes": ["HSE06 exaggerates a metal's splitting of the spins, and can make a half-metal of one that really has no such gap, or no moments.", "The calculation keeps the crystal's symmetry, so it could miss a gap that needs orbitals or charges to order, or atoms to pair.", "The remaining notes are on the crystal's structure and ground state.", "r²SCAN can give a metal moments that are too large, or that the real one lacks, and can choose the wrong order."], "caution": "The crystal's structure or ground state is in some doubt; see the notes after the results.", "structure": {"cell": {"a": 8.654}, "sites": [["Ba", "8c", 0.25, 0.25, 0.25], ["Ca", "4a", 0, 0, 0], ["Bi", "4b", 0.5, 0.5, 0.5], ["O", "24e", 0.26, 0, 0]], "relaxed_in": "r²SCAN", "starting_structure": "a calculated one from the Open Quantum Materials Database"}, "values": {"band_gap_eV": 0.0, "gap_of_one_spin_eV": 4.32, "sizes_of_the_largest_moments_within_atomic_spheres_μB": {"O": 0.18}}, "ground_state": {"method": "r²SCAN", "program": "dft", "energy_above_hull_meV_per_atom": 78, "band_gap_eV": 0.0, "band_gap_with_spin_orbit_eV": 0.0, "magnetic_order": "ferromagnetic"}, "notes_on_the_results": {"notes": ["It is a half-metal in HSE06: the majority spin has a gap of 4.32 eV, with the Fermi level about 0.5 eV above the gap's lower edge.", "In r²SCAN it is a half-metal too.", "The remaining notes are on the crystal's structure and ground state.", "The crystal's carriers and moments are those of holes in its anions' p bands. A functional without exact exchange spreads such holes too far, and so can a hybrid on the same symmetric structure. A real crystal would probably trap them, on single anions or in bonds between two, and not be a magnetic metal."]}, "run_times": {"this_property": ["HSE06 single point with band energies (10 atoms, 5×5×5 k-mesh, bands at 6 k-points, spin-polarised): 30 s on 16 vCPUs (Intel Xeon)."]}}